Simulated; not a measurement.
{"formula": "CdIn2I2Br2", "space_group": "C2/m", "property": "spin–orbit splittings at the band edges", "method": {"name": "r²SCAN with spin–orbit coupling", "program": "dft", "known_error": "In our tests on 11 semiconductors with no atom heavier than tellurium, r²SCAN's split-off energies were typically 5% under the measured ones (in Carrier and Wei, arXiv:cond-mat/0403409), while its gaps are usually too narrow, and its spin splittings have had only one test against measurement (Sakano et al., arXiv:1205.3005)."}, "notes": ["The bands, and so the gap, were made self-consistent with spin–orbit coupling, with no atom moved.", "The crystal has an inversion, which with time reversal keeps every level twofold, so no band's spins are split.", "Coordinates of k are in the reciprocal axes of the conventional cell.", "The remaining notes are on the crystal's structure and ground state.", "The gap of a halide in r²SCAN+rVV10 is typically 25 to 35% too narrow, by our tests."], "structure": {"cell": {"a": 15.283, "b": 4.302, "c": 8.701, "beta": 120.97}, "sites": [["Cd", "2a", 0, 0, 0], ["In", "4i", 0.13, 0, 0.5561], ["I", "4i", 0.4496, 0, 0.1816], ["Br", "4i", 0.202, 0, 0.2826]], "relaxed_in": "r²SCAN+rVV10", "starting_structure": "a calculated one from the Alexandria database"}, "values": {"r²SCAN_gap_without_the_coupling_eV": 1.91, "r²SCAN_gap_with_the_coupling_eV": 1.88, "valence_top_at": "near k = (0.83, 0, −0.08)", "conduction_bottom_at": "near k = (0, 0.31, 0)", "valence_spin_splitting_meV": 0, "valence_spin_splitting_coefficient_α_eV_Å": 0, "conduction_spin_splitting_meV": 0, "conduction_spin_splitting_coefficient_α_eV_Å": 0}, "ground_state": {"method": "r²SCAN+rVV10", "program": "dft", "energy_above_hull_meV_per_atom": 46, "magnetic_order": "none"}, "notes_on_the_results": {"notes": ["Without the coupling, neither edge is a threefold level that lies clear of the other bands, so no split-off energy is given."]}, "run_times": {"this_property": ["r²SCAN single point, 2 runs (7 atoms): 13 s (48 k-points) and 14 s (189 k-points) on 4 vCPUs (Intel Xeon).", "r²SCAN single point with band energies, 3 runs (7 atoms, 48 k-points): from 16 s (bands at 30 k-points) to 38 s (bands at 100 k-points) on 4 vCPUs (Intel Xeon), summing to 75 s.", "r²SCAN+SOC single point with band energies (7 atoms, 48 k-points, with a search for the band edges over many further k-points): 6 s on 16 vCPUs (AMD EPYC).", "Together these used 8.4 vCPU-minutes."]}}